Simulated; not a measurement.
{"material": "amorphous SiO₂/largely crystalline HfO₂ with an oxide layer of 50% Sc and 50% Te", "family": "dipole layers between amorphous silica and largely crystalline hafnia", "design": {"dopant": "Sc", "codopant": "Te", "share": 50}, "added_cations_1e14_per_cm2": {"Sc": 3.63, "Te": 3.63}, "method": "Learned potentials made this structure. NEP89 quenched the two films, and PET-MAD relaxed them, and then, with every mass set to 25 u, melted the middle of the stack at 5000 K, held it at 3200 K for 4.5 ps, cooled it to 1400 K in 9 ps and then to 100 K, and relaxed it. r²SCAN at 500 eV (PAW, Γ point, dipole correction) then relaxed it for up to 12 steps, towards 0.12 eV/Å. Atoms tagged 0 stayed where the potentials put them, and those tagged 2 moved as one body. The undoped stacks' and crystalline oxides' values were calculated beforehand in the DFT code, with the same PAW files. A threshold shift is the vacuum step of a blank, which is the same stack with a layer of HfO₂, less this stack's.", "check_against_measurements": "This method missed its check: for six elements, differences between mean shifts were 0.32 V off, where 0.25 was allowed and predicting no change gives 0.44. That supports a large change's direction, and not its size. The other quantities are unchecked. Measured with Sc alone, in other stacks: −0.05 V for a whole film of its oxide, with fixed charge taken out (Adachi et al., ECS Transactions 11(4), 157, 2007). No measured shift was compared for Te.", "limits": "There is no silicon channel, gate metal or fixed charge, and the layer was put at the interface by hand. The potentials have no explicit long-range electrostatics. PET-MAD's energies favour large dipoles more than r²SCAN's do, so it probably exaggerates differences between layers. The slab's free faces can set its gap. The melt's height is fixed by an assumed volume for each oxide, which the added thickness mostly repeats.", "note": "This is one small glass. Its step scatters from glass to glass by 0.6 to 1.2 V, depending on the layer, so only the mean of many is a prediction. A state's shares are as the DFT code divides it among the atoms, and another division would give other shares.", "zero_of_the_shifts": "The blank only adds HfO₂ to HfO₂, which should shift nothing, yet its vacuum step lies 0.26 ± 0.05 V from that of the stack with no layer, for an unknown cause. So the zero of these shifts is unsure by about that much, and those from the blank were mostly more negative than the measured ones.", "threshold_shift_of_all_cells_V": {"mean": -0.511, "standard_error": 0.065, "cells": 126, "mean_from_the_stack_with_no_layer": -0.248}, "r2SCAN": {"vacuum_step_hafnia_less_silica_eV": -0.739, "slab_gap_eV": 3.977, "highest_filled_state_shares": {"Si": 0.0, "O": 0.92, "Hf": 0.04, "Sc": 0.0, "Te": 0.04}, "lowest_empty_state_shares": {"Si": 0.01, "O": 0.43, "Hf": 0.04, "Sc": 0.12, "Te": 0.41}, "threshold_shift_V": -0.665, "largest_force_left_eV_per_angstrom": 0.046, "dopants": {"Sc": {"effective_coordination_number": 4.83, "oxygen_bond_angstrom": 2.056, "share_of_its_oxygens_on_Si": 0.2, "share_of_its_oxygens_on_Hf": 0.6}, "Te": {"effective_coordination_number": 3.11, "oxygen_bond_angstrom": 1.9, "share_of_its_oxygens_on_Si": 0.0, "share_of_its_oxygens_on_Hf": 0.5}}, "Si_O_Si_bridges": 46, "oxygens_on_one_Si": 4, "O_O_bonds": 0}, "structure_from_the_learned_potentials": {"cell_angstrom": [10.5, 10.5, 29.0], "elements": "Si O Si O O Si Si O Si O O O O Si O Si O O O O Si O Si O O Si Si Si O O O O Si O O Si O O O Si O O O Si O Si O O O O O O O Si Si O O O O O O O Si Si Si O Si O O Si O O O Hf O O O Hf Hf O Hf O O O O O O O O O O Hf O O O Hf O O O Hf O O O O O Hf O O O Hf O Hf O Hf Hf O Hf O O O O O Hf Hf O Hf Hf O O O Hf O Hf Hf O O Hf O O O Hf O Hf Hf O O O Sc O Te O Sc O O O Te O Sc Sc O O Te O O Te O", "tags": "0000110001101111111110100001111010101101010011010100110011100000000011001221112122121221222111111121221122212212212212111222111122122112212221111111111111111111111111", "positions_angstrom": [[4.75, 7.036, 8.544], [2.42, 5.132, 5.798], [0.911, 1.338, 6.063], [9.968, 1.146, 5.294], [0.052, 2.715, 11.809], [7.346, 5.668, 9.238], [4.015, 5.354, 6.176], [6.361, 6.863, 8.754], [9.177, 10.267, 5.727], [10.252, 7.589, 9.755], [6.79, 1.029, 9.858], [8.077, 5.046, 7.896], [2.176, 4.168, 12.25], [3.414, 0.914, 10.417], [6.509, 4.603, 10.131], [9.614, 6.899, 11.071], [3.329, 4.479, 9.987], [8.219, 0.219, 11.972], [4.325, 0.952, 9.077], [1.96, 8.858, 9.464], [1.99, 4.847, 9.153], [4.184, 5.686, 7.784], [3.033, 8.479, 10.657], [8.884, 2.545, 8.009], [4.571, 6.675, 5.388], [6.017, 2.934, 6.151], [1.333, 4.062, 6.392], [6.956, 1.199, 11.486], [2.393, 7.7, 11.905], [7.241, 5.234, 12.795], [1.808, 1.228, 10.317], [9.097, 10.41, 7.367], [0.635, 4.257, 11.611], [2.568, 8.235, 5.407], [3.845, 2.183, 11.352], [8.727, 3.839, 7.035], [0.23, 0.054, 12.131], [7.878, 2.043, 14.884], [7.56, 3.459, 5.946], [9.378, 9.728, 12.586], [10.188, 4.301, 6.398], [5.93, 0.712, 12.612], [1.618, 2.688, 5.557], [0.97, 7.788, 8.76], [1.797, 6.383, 8.753], [0.36, 1.264, 11.027], [4.386, 8.223, 7.484], [1.804, 2.797, 15.139], [6.209, 0.022, 7.402], [9.788, 0.937, 9.844], [0.701, 8.116, 7.225], [10.209, 9.089, 5.206], [0.705, 4.395, 10.02], [3.578, 3.776, 11.417], [6.171, 10.5, 5.772], [0.667, 1.459, 7.662], [8.326, 6.249, 10.385], [4.906, 4.322, 12.151], [4.158, 7.497, 9.973], [5.818, 1.536, 5.311], [7.659, 10.104, 5.197], [1.819, 3.884, 7.913], [4.148, 8.184, 5.861], [5.887, 1.155, 8.512], [1.2, 8.951, 5.921], [4.926, 4.071, 5.758], [9.696, 1.158, 8.253], [5.078, 9.391, 5.271], [10.372, 5.694, 11.963], [6.512, 4.258, 11.74], [1.77, 10.483, 5.932], [5.759, 2.565, 7.721], [3.069, 0.232, 16.375], [4.201, 2.389, 23.379], [0.201, 9.393, 21.791], [6.747, 4.188, 20.179], [9.231, 6.088, 17.835], [5.436, 9.594, 19.568], [6.867, 7.639, 22.276], [1.435, 9.142, 14.445], [4.204, 5.888, 23.378], [3.058, 0.64, 23.801], [6.694, 0.598, 20.204], [5.5, 7.638, 23.748], [0.376, 0.511, 15.802], [0.203, 5.891, 21.79], [5.452, 9.392, 21.792], [9.345, 8.161, 12.084], [0.248, 4.139, 23.745], [7.977, 2.389, 21.987], [7.98, 5.89, 21.985], [5.411, 5.715, 19.706], [6.391, 7.638, 20.119], [6.778, 2.671, 17.974], [6.672, 5.922, 18.175], [7.923, 4.234, 17.805], [3.606, 9.95, 11.095], [1.394, 0.56, 20.174], [8.308, 4.14, 23.798], [10.37, 5.819, 19.646], [5.449, 2.391, 21.792], [3.06, 7.64, 23.8], [1.723, 2.402, 18.33], [1.284, 7.53, 20.028], [0.198, 2.388, 21.788], [9.453, 2.388, 23.375], [3.057, 4.14, 23.803], [1.365, 4.233, 20.199], [5.499, 4.138, 23.748], [9.456, 9.388, 23.379], [3.641, 9.008, 18.824], [9.452, 5.888, 23.376], [0.251, 0.64, 23.748], [7.839, 7.634, 18.426], [1.616, 4.14, 22.275], [2.73, 9.39, 21.988], [2.677, 4.199, 18.561], [5.452, 5.889, 21.791], [3.681, 6.218, 18.79], [9.409, 3.994, 19.414], [9.547, 7.142, 15.2], [8.31, 0.641, 23.803], [4.203, 9.39, 23.377], [6.866, 0.64, 22.277], [6.786, 7.434, 15.246], [10.314, 9.539, 19.599], [10.307, 8.946, 15.957], [1.146, 9.468, 18.105], [2.727, 2.39, 21.99], [2.73, 5.888, 21.988], [5.787, 2.341, 19.61], [5.5, 0.641, 23.75], [1.616, 0.639, 22.273], [2.268, 7.64, 18.302], [7.409, 4.737, 15.929], [7.978, 9.39, 21.995], [1.618, 7.64, 22.274], [9.173, 8.972, 17.594], [8.309, 7.637, 23.802], [0.25, 7.641, 23.747], [6.865, 4.14, 22.274], [1.253, 7.55, 16.476], [7.954, 5.907, 14.546], [0.146, 2.335, 19.663], [9.209, 7.686, 19.907], [4.322, 3.856, 19.585], [4.165, 7.795, 14.369], [7.119, 0.341, 14.173], [9.645, 3.367, 16.842], [9.637, 2.729, 15.045], [1.923, 5.582, 14.808], [0.179, 5.787, 16.209], [7.219, 2.784, 11.772], [9.018, 9.73, 14.176], [6.447, 9.045, 17.971], [2.033, 0.51, 14.86], [9.46, 0.793, 19.391], [2.344, 7.474, 13.85], [2.605, 0.444, 18.404], [4.417, 0.93, 19.109], [3.532, 4.257, 16.72], [3.123, 4.101, 14.912], [1.229, 5.622, 18.078], [9.673, 4.625, 14.54], [5.236, 8.303, 15.872], [5.776, 9.971, 15.269]]}, "structure_after_r2SCAN": {"cell_angstrom": [10.5, 10.5, 29.0], "elements": "Si O Si O O Si Si O Si O O O O Si O Si O O O O Si O Si O O Si Si Si O O O O Si O O Si O O O Si O O O Si O Si O O O O O O O Si Si O O O O O O O Si Si Si O Si O O Si O O O Hf O O O Hf Hf O Hf O O O O O O O O O O Hf O O O Hf O O O Hf O O O O O Hf O O O Hf O Hf O Hf Hf O Hf O O O O O Hf Hf O Hf Hf O O O Hf O Hf Hf O O Hf O O O Hf O Hf Hf O O O Sc O Te O Sc O O O Te O Sc Sc O O Te O O Te O", "tags": "0000110001101111111110100001111010101101010011010100110011100000000011001221112122121221222111111121221122212212212212111222111122122112212221111111111111111111111111", "positions_angstrom": [[4.75, 7.036, 8.544], [2.42, 5.132, 5.798], [0.911, 1.338, 6.063], [9.968, 1.146, 5.294], [0.003, 2.703, 11.753], [7.328, 5.649, 9.228], [4.015, 5.354, 6.176], [6.361, 6.863, 8.754], [9.177, 10.267, 5.727], [10.235, 7.513, 9.71], [6.828, 1.056, 9.817], [8.077, 5.046, 7.896], [2.14, 4.121, 12.177], [3.402, 0.867, 10.429], [6.471, 4.573, 10.093], [9.601, 6.857, 11.043], [3.314, 4.466, 9.949], [8.132, 0.165, 11.944], [4.338, 0.909, 9.1], [1.938, 8.861, 9.473], [1.976, 4.863, 9.138], [4.184, 5.686, 7.784], [3.005, 8.439, 10.663], [8.884, 2.545, 8.009], [4.571, 6.675, 5.388], [6.017, 2.934, 6.151], [1.333, 4.062, 6.392], [6.913, 1.189, 11.446], [2.33, 7.605, 11.847], [7.152, 5.248, 12.732], [1.788, 1.177, 10.345], [9.097, 10.41, 7.367], [0.594, 4.233, 11.572], [2.568, 8.235, 5.407], [3.824, 2.162, 11.326], [8.727, 3.839, 7.035], [0.142, 0.056, 12.156], [7.622, 1.75, 14.723], [7.56, 3.459, 5.946], [9.3, 9.678, 12.544], [10.188, 4.301, 6.398], [5.808, 0.638, 12.454], [1.618, 2.688, 5.557], [0.97, 7.788, 8.76], [1.822, 6.397, 8.727], [0.33, 1.237, 11.026], [4.386, 8.223, 7.484], [1.61, 2.508, 14.896], [6.209, 0.022, 7.402], [9.775, 0.904, 9.836], [0.701, 8.116, 7.225], [10.209, 9.089, 5.206], [0.672, 4.432, 9.988], [3.548, 3.748, 11.367], [6.171, 10.5, 5.772], [0.667, 1.459, 7.662], [8.314, 6.189, 10.381], [4.855, 4.31, 12.112], [4.152, 7.493, 9.968], [5.818, 1.536, 5.311], [7.659, 10.104, 5.197], [1.819, 3.884, 7.913], [4.148, 8.184, 5.861], [5.887, 1.155, 8.512], [1.2, 8.951, 5.921], [4.926, 4.071, 5.758], [9.696, 1.158, 8.253], [5.078, 9.391, 5.271], [10.353, 5.668, 11.97], [6.45, 4.236, 11.699], [1.77, 10.483, 5.932], [5.759, 2.565, 7.721], [2.85, -0.055, 16.175], [3.755, 2.023, 23.113], [-0.246, 9.026, 21.524], [6.338, 3.807, 19.91], [8.847, 5.712, 17.505], [5.021, 9.244, 19.36], [6.421, 7.273, 22.01], [1.26, 8.893, 14.283], [3.757, 5.522, 23.112], [2.612, 0.274, 23.534], [6.276, 0.244, 19.944], [5.054, 7.271, 23.482], [0.21, 0.289, 15.6], [-0.243, 5.525, 21.524], [5.005, 9.025, 21.526], [9.321, 8.148, 11.988], [-0.198, 3.773, 23.479], [7.531, 2.023, 21.721], [7.533, 5.523, 21.719], [5.02, 5.359, 19.458], [5.968, 7.289, 19.827], [6.308, 2.294, 17.698], [6.286, 5.529, 17.949], [7.493, 3.826, 17.606], [3.567, 9.906, 11.121], [0.956, 0.192, 19.893], [7.861, 3.773, 23.532], [9.923, 5.485, 19.377], [5.002, 2.024, 21.526], [2.613, 7.274, 23.534], [1.33, 2.061, 18.091], [0.847, 7.22, 19.776], [-0.248, 2.022, 21.522], [9.006, 2.022, 23.109], [2.61, 3.774, 23.537], [0.928, 3.876, 19.94], [5.052, 3.772, 23.482], [9.009, 9.022, 23.112], [3.233, 8.681, 18.614], [9.006, 5.522, 23.109], [-0.195, 0.274, 23.481], [7.426, 7.275, 18.037], [1.17, 3.773, 22.008], [2.283, 9.024, 21.722], [2.266, 3.85, 18.367], [5.005, 5.522, 21.525], [3.285, 5.875, 18.593], [8.977, 3.668, 19.212], [9.322, 6.936, 15.04], [7.863, 0.275, 23.537], [3.757, 9.023, 23.111], [6.42, 0.273, 22.011], [6.606, 7.124, 15.661], [9.885, 9.169, 19.319], [10.132, 8.717, 15.83], [0.736, 9.125, 17.79], [2.28, 2.024, 21.724], [2.284, 5.522, 21.722], [5.348, 1.977, 19.356], [5.053, 0.275, 23.484], [1.169, 0.272, 22.007], [1.921, 7.291, 18.101], [7.017, 4.321, 15.72], [7.532, 9.024, 21.728], [1.171, 7.273, 22.008], [8.819, 8.648, 17.352], [7.862, 7.27, 23.536], [-0.196, 7.274, 23.48], [6.419, 3.773, 22.008], [1.106, 7.25, 16.201], [7.697, 5.672, 14.589], [-0.294, 1.98, 19.376], [8.762, 7.304, 19.583], [3.902, 3.507, 19.377], [4.037, 7.243, 14.316], [6.898, 0.061, 14.014], [9.234, 2.814, 16.777], [9.359, 2.409, 14.95], [1.7, 5.256, 14.622], [-0.037, 5.552, 15.986], [7.158, 2.766, 11.778], [8.851, 9.57, 14.1], [6.026, 8.758, 17.715], [1.859, 0.258, 14.645], [9.033, 0.428, 19.138], [2.181, 7.181, 13.774], [2.2, 0.12, 18.161], [3.979, 0.572, 18.912], [3.204, 3.956, 16.568], [2.924, 3.817, 14.754], [0.845, 5.311, 17.853], [9.38, 4.357, 14.58], [4.934, 8.043, 15.828], [5.517, 9.544, 14.935]]}, "run_times": ["melt and quench of 2 cells with the learned potential PET-MAD, 64 runs (166 atoms): 2,055 to 4,814 s each on 4 vCPUs (AMD EPYC, Intel Xeon).", "r²SCAN relaxation, 128 runs (166 atoms): 116 to 928 s each on 16 vCPUs (AMD EPYC, Intel Xeon).", "HSE06 single point, 4 runs (166 atoms): 445 to 542 s each on 16 vCPUs (AMD EPYC)."]}